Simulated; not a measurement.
{"series": "The resistance of the (11-23)[1-100] symmetric tilt boundary in hcp conductors", "what_changes": "the conductor, and with it any crystal structure and the boundary's lowest form, such as which element lies on its plane", "about": "These values are gathered from the members' own records, and the series may have further members that aren't given here. A pair of members is compared in the methods that have both. The methods disagree on it if two put it in opposite orders, each by more than any stated margin, and it's otherwise too close to tell if one is within that margin. Signs are counted likewise. A percentage is null where the mean size is within the margin. Agreement between methods doesn't show that they're right.", "quantities": [{"quantity": "the specific resistance at 300 K, in fΩ m²", "methods_and_checks": [{"for": ["Co (hcp)"], "about": "The resistance leaves out the perfect crystals' ballistic one. In a magnet each spin's resistance is found alone, and the two are combined in parallel. This method missed its lab check. As a share of what measured polycrystals show for each boundary crossed, which is itself uncertain by up to twofold, the median resistance of clean coincidence boundaries was about 90% in Al, 20% in Cu and 20% in Ni. Against less certain measurements it was about 50% in Au and 80% in Mo. Aluminium's coherent twin resisted 9 times as much as in its one measurement, in each of two programs. Earlier studies by this method missed too, as real boundaries in bulk metals resisted more than the calculated ones."}, {"for": ["Hf (hcp)", "Os (hcp)", "Re (hcp)"], "about": "Landauer transmission from plane-wave DFT, in r²SCAN, PBEsol, LAK (the meta-GGA of Lebeda, Aschebrock and Kümmel) and PBEsol+SOC (with spin–orbit coupling), across one flat, ordered boundary that r²SCAN relaxed from potentials' proposals. The resistance leaves out the perfect crystals' ballistic one. This method missed its lab check. As a share of what measured polycrystals show for each boundary crossed, which is itself uncertain by up to twofold, the median resistance of clean coincidence boundaries was about 90% in Al, 20% in Cu and 20% in Ni. Against less certain measurements it was about 50% in Au and 80% in Mo. Aluminium's coherent twin resisted 9 times as much as in its one measurement, in each of two programs. Earlier studies by this method missed too, as real boundaries in bulk metals resisted more than the calculated ones."}, {"for": ["Ru (hcp)", "Zr (hcp)"], "about": "Landauer transmission from plane-wave DFT, in r²SCAN, PBEsol and LAK (the meta-GGA of Lebeda, Aschebrock and Kümmel), across one flat, ordered boundary that r²SCAN relaxed from potentials' proposals. The resistance leaves out the perfect crystals' ballistic one. This method missed its lab check. As a share of what measured polycrystals show for each boundary crossed, which is itself uncertain by up to twofold, the median resistance of clean coincidence boundaries was about 90% in Al, 20% in Cu and 20% in Ni. Against less certain measurements it was about 50% in Au and 80% in Mo. Aluminium's coherent twin resisted 9 times as much as in its one measurement, in each of two programs. Earlier studies by this method missed too, as real boundaries in bulk metals resisted more than the calculated ones."}, {"for": ["Ti (hcp)"], "about": "Landauer transmission from plane-wave DFT, in r²SCAN, PBEsol and LDA, across one flat, ordered boundary that r²SCAN relaxed from potentials' proposals. The resistance leaves out the perfect crystals' ballistic one. This method missed its lab check. As a share of what measured polycrystals show for each boundary crossed, which is itself uncertain by up to twofold, the median resistance of clean coincidence boundaries was about 90% in Al, 20% in Cu and 20% in Ni. Against less certain measurements it was about 50% in Au and 80% in Mo. Aluminium's coherent twin resisted 9 times as much as in its one measurement, in each of two programs. Earlier studies by this method missed too, as real boundaries in bulk metals resisted more than the calculated ones."}], "members": [{"member": "Co (hcp)"}, {"member": "Hf (hcp)", "r²SCAN": 3.8, "PBEsol": 3.43, "LAK": 4.04, "PBEsol+SOC": 3.49}, {"member": "Os (hcp)", "note": "In the transmission's longer slab r²SCAN leaves a force of 0.15 eV/Å on a relaxed atom.", "r²SCAN": 0.78, "PBEsol": 0.768, "LAK": 0.804, "PBEsol+SOC": 0.793}, {"member": "Re (hcp)", "r²SCAN": 0.869, "PBEsol": 0.836, "LAK": 0.964, "PBEsol+SOC": 1.21}, {"member": "Ru (hcp)", "note": "In the transmission's longer slab r²SCAN leaves a force of 0.12 eV/Å on a relaxed atom.", "r²SCAN": 0.649, "PBEsol": 0.647, "LAK": 0.656}, {"member": "Ti (hcp)", "note": "The bicrystal in which it was searched was distorted even in its grains' middles, so thicker grains may have another form. In PBEsol and LDA: the program warned of lost moment.", "r²SCAN": 4.8, "PBEsol": 4.47, "LDA": 4.15}, {"member": "Zr (hcp)", "note": "A lower candidate was set aside, since its grains had distorted to their middles or its relaxation hadn't ended.", "r²SCAN": 4.23, "PBEsol": 3.78, "LAK": 4.71}]}]}